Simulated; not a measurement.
{"formula": "Pb4La2O7", "space_group": "P-1", "property": "band gap", "method": {"name": "HSE06, without phonons or spin–orbit coupling, but for the values that name the coupling", "program": "dft", "known_error": "In our tests on 150 semiconductors to which it gave 1 to 4 eV, HSE06 missed the measured gap by 0.3 eV on average, and was up to about 1 eV too narrow in ionic ones."}, "notes": ["HSE06's band edges were sought on its k-mesh, at points where the ground state's bands lie at or near their edges, and where its own levels pointed to a narrower gap. So a place that symmetry doesn't fix is usually taken from those bands, and is only rough.", "The change that spin–orbit coupling makes to the gap is from HSE06 made self-consistent with it.", "In our tests on 16 gaps under 4 eV, HSE06 with the coupling was 0.2 eV narrower than measured on average, and it can be 1 eV narrower in an ionic crystal.", "Coordinates of k are in the reciprocal axes of the conventional cell."], "structure": {"cell": {"a": 7.681, "b": 7.69, "c": 10.159, "alpha": 72.51, "beta": 84.32, "gamma": 62.06}, "sites": [["Pb", "2i", 0.1349, 0.0562, 0.1614], ["Pb", "2i", 0.1709, 0.5573, 0.1882], ["Pb", "2i", 0.3155, 0.3972, 0.846], ["Pb", "2i", 0.351, 0.9262, 0.8129], ["La", "2i", 0.0016, 0.2623, 0.4675], ["La", "2i", 0.4898, 0.7623, 0.4658], ["O", "2i", 0.0372, 0.3507, 0.2051], ["O", "2i", 0.1334, 0.9408, 0.3862], ["O", "2i", 0.1436, 0.2431, 0.8048], ["O", "2i", 0.1873, 0.463, 0.4138], ["O", "2i", 0.3336, 0.0221, 0.5878], ["O", "2i", 0.3522, 0.5415, 0.6286], ["O", "2i", 0.454, 0.9278, 0.2037]], "relaxed_in": "r²SCAN+rVV10", "starting_structure": "a measured one from the Crystallography Open Database"}, "values": {"band_gap_eV": 3.13, "gap_type": "indirect", "valence_top_at": "zone-boundary point k = (0, 0, 0.5)", "conduction_bottom_at": "near k = (0.2, −0.17, 0)", "least_direct_gap_eV": 3.18, "least_direct_gap_at": "zone-boundary point k = (0, 0, 0.5)", "band_gap_with_spin_orbit_eV": 3.05, "gap_type_with_spin_orbit": "indirect, but nearly direct", "least_direct_gap_with_spin_orbit_eV": 3.07}, "ground_state": {"method": "r²SCAN+rVV10", "program": "dft", "energy_above_hull_meV_per_atom": 0, "band_gap_eV": 2.62, "band_gap_with_spin_orbit_eV": 2.53, "magnetic_order": "none"}, "run_times": {"this_property": ["HSE06 single point with band energies (26 atoms, 18 k-points, bands at 8 k-points): 32 s on 32 vCPUs (AMD EPYC).", "HSE06 single point with band energies (26 atoms, 12 k-points, bands at 2 k-points): 28 s on 16 vCPUs (AMD EPYC).", "HSE06+SOC single point with band energies (26 atoms, 12 k-points, bands at 2 k-points): 1.9 min on 32 vCPUs (AMD EPYC).", "Together these used 85 vCPU-minutes."]}}